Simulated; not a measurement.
{"formula": "AcZnPuO6", "space_group": "P312", "property": "Bader charges", "method": {"name": "r²SCAN+U (U = 1 eV on Pu), with Bader's analysis of the density", "program": "our DFT code", "known_error": "In our tests on over 100 crystals, our DFT code's and VASP's mean charges of an element differed by 0.01 e in the median, and by about 0.3 e at most, in perchlorates, where our DFT code's match a calculation with all the electrons."}, "notes": ["A Bader charge is not an oxidation state: in a salt it's usually smaller, and in an alloy it also counts how the atoms share the space.", "Our own script averages the atoms' charges, and gives any maximum of the density on a bond between two like atoms of a non-metal or metalloid to those atoms.", "The values leave out spin–orbit coupling.", "The remaining notes are on the crystal's structure and ground state.", "With spin–orbit coupling a gap in r²SCAN+U is usually too narrow, so it needn't be nearer the real one than the gap without.", "r²SCAN+U can choose the wrong magnetic order, or give one to a crystal that really has none."], "caution": "The crystal's structure or ground state is in some doubt; see the notes after the results.", "structure": {"cell": {"a": 5.362, "c": 5.458}, "sites": [["Zn", "1a", 0, 0, 0], ["Ac", "1d", "1/3", "2/3", 0.5], ["Pu", "1e", "2/3", "1/3", 0], ["O", "6l", 0.3484, 0.0386, 0.2092]], "relaxed_in": "r²SCAN+U (U = 1 eV on Pu)", "starting_structure": "a calculated one from the Alexandria database"}, "values": {"mean_charges_e": {"Zn": 1.4, "Ac": 2.42, "Pu": 2.76, "O": -1.1}, "mean_basin_volumes_Å3": {"Zn": 8.9, "Ac": 22.9, "Pu": 12.9, "O": 15.2}}, "ground_state": {"method": "r²SCAN+U", "program": "our DFT code", "energy_above_hull_meV_per_atom": 90, "magnetic_order": "ferromagnetic", "kind_of_order_is_decided_in_this_method": false}, "notes_on_the_results": {"notes": ["The remaining notes are on the crystal's structure and ground state.", "The ground state's moments on plutonium are the spins alone, without the orbital moments that spin–orbit coupling brings. The real moments on plutonium, and their order, may be quite different, or they may vanish.", "The magnetic order is undecided, since the lowest states are too close to rank with confidence.", "The gap depends on the order: in r²SCAN+U and on the same k-points, another state, with opposed spins and no net moment, has a gap that is 0.06 eV wider."]}, "run_times": {"this_property": ["Our DFT code, r²SCAN+U single point with Bader charges (9 atoms, 392 k-points, spin-polarised): 92 s on 4 vCPUs (Intel Xeon)."]}}